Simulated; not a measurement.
{"formula": "Cu3Ag", "space_group": "P4/mmm", "property": "relaxed structure and formation energy", "method": {"name": "r²SCAN", "program": "dft", "known_error": "On alloys and other crystals with few anions or none in our tests, it missed measured formation enthalpies by 0.05 eV per atom and volumes by 1.5% on average. Its competing phases and elements may have used one too. Put on one zero, their energies agreed within 0.13 meV per atom in nine of ten, but about one magnetic run in fifty ended in another state."}, "notes": ["A learned potential took the relaxation's first steps, and DFT finished it. No distortion of lower symmetry was looked for, except any that an order of spins or orbitals brings, so the crystal may be unstable against one.", "The hull is built from a list of measured and predicted phases of these elements, in the same method. Most of those were relaxed by a learned potential and then loosely by DFT, which in a few left the potential's cell as it was.", "In our tests the cohesive energies of 22 transition metals missed by 0.4 eV per atom on average, and a compound carries its elements' errors in proportion.", "The states at the Fermi level are averaged over about 0.1 eV.", "A label such as Cu1 counts that element's sites, in the structure's order.", "The formation energy is relative to fcc Cu and fcc Ag."], "values": {"formation_energy_eV_per_atom": 0.08, "energy_above_hull_meV_per_atom": 80, "cohesive_energy_eV_per_atom": 3.56, "band_gap_eV": 0.0, "states_at_fermi_level_per_eV_per_atom": 0.28, "unenhanced_sommerfeld_coefficient_mJ_per_K2_per_mol_of_atoms": 0.66, "density_g_per_cm3": 9.57, "volume_Å3_per_atom": 12.95, "magnetic_order": "none", "dimensions_of_bonding": 3, "is_polar": false, "nearest_neighbours_Å": {"Cu–Cu": 2.48, "Ag–Ag": 2.72}, "neighbours": {"Cu1": "12 Cu (8 at 2.48 and 4 at 2.72 Å) [cuboctahedron]", "Cu2": "8 Cu (4 at 2.48 and 4 at 2.72 Å) and 4 Ag at 2.72 Å [cuboctahedron]", "Ag": "4 Ag at 2.72 Å and 8 Cu at 2.72 Å [cuboctahedron]"}, "lowest_mixture_of_other_formulas": [{"formula": "Cu", "share_of_atoms": 0.75}, {"formula": "Ag", "share_of_atoms": 0.25}], "energy_above_that_mixture_meV_per_atom": 80}, "structure": {"cell": {"a": 2.718, "c": 7.01}, "sites": [["Cu", "1a", 0, 0, 0], ["Cu", "2h", 0.5, 0.5, 0.2245], ["Ag", "1b", 0, 0, 0.5]], "relaxed_in": "r²SCAN", "before_relaxation": {"source": "a calculated one from the Open Quantum Materials Database", "space_group": "P4/mmm", "cell": {"a": 2.726, "c": 7.195}, "sites": [["Cu", "1a", 0, 0, 0], ["Cu", "2h", 0.5, 0.5, 0.2268], ["Ag", "1b", 0, 0, 0.5]]}}, "notes_on_the_results": {"notes": ["Another structure of this formula, one from OQMD in space group P4/nmm, lies 22 meV per atom below the crystal. That structure has a formation energy of 0.058 eV per atom and 12.9 Å³ per atom, and is listed with 8 atoms in its primitive cell. On its own mesh of k-points, that structure's gap is zero in r²SCAN.", "No lower state came from starting with parallel spins."]}, "run_times": {"relaxation_and_ground_state": ["The learned potential PET-MAD, first guess at the structure, which DFT may not use (4 atoms): 11 s on 4 vCPUs (Intel Xeon).", "r²SCAN single point, 4 runs (4 atoms): from 6 s (196 k-points, spin-polarised) to 7 s (588 k-points, spin-polarised, light settings) on 4 vCPUs (AMD EPYC), summing to 25 s.", "r²SCAN relaxation (4 atoms, 726 k-points, 5 steps): 9 s on 4 vCPUs (AMD EPYC).", "r²SCAN relaxation (4 atoms, 4,046 k-points, 5 steps): 11 s on 16 vCPUs (AMD EPYC).", "r²SCAN single point with band energies (4 atoms, 784 k-points, bands at 355 k-points): 9 s on 4 vCPUs (AMD EPYC).", "Together these used 6.5 vCPU-minutes."]}}